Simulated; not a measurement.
{"formula": "PbCd(SeO3)2", "space_group": "R-3", "property": "orbital make-up of the electronic states", "method": {"name": "r²SCAN, with Löwdin's projections of the states", "program": "our DFT code", "known_error": "In our tests on 61 crystals, our DFT code and VASP agreed within 0.05 eV on a centre and 1 point on a share nine times in ten, but another choice of orbitals often changes a share by 10 to 60% of itself, and typically moves a centre by 0.1 eV, or by 0.3 for an early metal's d and 0.7 for a metal's p."}, "notes": ["Our DFT code projects the states on free atoms' orbitals, made orthogonal by Löwdin's method, and our own script averages over energy, so counts and shares are approximate.", "A shell's centre is the mean energy of the middle 80% of its filled states, over all its element's atoms, and its marks are the means around their 10% and 90% points. Its count includes its share of the bonds, so a formally empty shell has one too.", "What a shell has below the lowest energy that is counted, as in the 2s bands of N, O and F, is left out, so its count can be short.", "In our tests against measurement (in arXiv:1505.05245 and arXiv:2007.11150), r²SCAN put the d states of Zn and Cd 1.6 to 3.2 eV too high.", "Energies are from the valence-band top, and states are counted down to −12 eV, or −17 for Pb 6s and Cd 4d. A shell may have gaps between its marks, so its centre is a mean and needn't be a level. Weight in a distant band can pull a mark far out, and the centre too.", "The shares of the highest filled and the lowest empty state are means over any states that are degenerate with them. Those within 0.3 eV can differ, since a flatter band nearby can outweigh that state.", "The rest of the states lies in shells that aren't named, such as most elements' outer s, or in no orbital, as between the atoms. Most metals' empty p shells aren't projected on, so their neighbours' counts and shares take in part of that weight.", "These states are calculated without spin–orbit coupling, which would split Pb 6p and Se 4p.", "The remaining notes are on the crystal's structure and ground state.", "The gap in r²SCAN is typically 20 to 30% too narrow, by our tests.", "With spin–orbit coupling a gap in r²SCAN is usually too narrow, so it needn't be nearer the real one than the gap without."], "structure": {"cell": {"a": 5.537, "c": 17.45}, "sites": [["Pb", "3a", 0, 0, 0], ["Cd", "3b", 0, 0, 0.5], ["Se", "6c", 0, 0, 0.2073], ["O", "18f", 0.0331, 0.4125, 0.9152]], "relaxed_in": "r²SCAN", "starting_structure": "a calculated one from the Alexandria database"}, "values": {"filled_shells": {"Pb 6s": {"electrons_per_atom": 1.9, "centre_eV": -5.83, "lower_mark_eV": -7.6, "upper_mark_eV": -1.2}, "Pb 6p": {"electrons_per_atom": 0.9, "centre_eV": -3.32, "lower_mark_eV": -7.2, "upper_mark_eV": -0.8}, "Cd 4d": {"electrons_per_atom": 9.9, "centre_eV": -6.78, "lower_mark_eV": -7.2, "upper_mark_eV": -5.0}, "Se 4p": {"electrons_per_atom": 2.1, "centre_eV": -5.0, "lower_mark_eV": -7.1, "upper_mark_eV": -1.3}, "O 2p": {"electrons_per_atom": 4.9, "centre_eV": -2.88, "lower_mark_eV": -6.5, "upper_mark_eV": -0.8}}, "shares_within_0.3_eV_of_the_valence_band_top_percent": {"O 2p": 73, "Se 4p": 10, "Pb 6s": 3, "Pb 6p": 2, "the rest": 12}, "shares_within_0.3_eV_of_the_conduction_band_bottom_percent": {"Pb 6p": 37, "Se 4p": 20, "O 2p": 14, "the rest": 28}, "shares_of_the_highest_filled_state_percent": {"O 2p": 79, "Se 4p": 7, "Pb 6p": 3, "the rest": 11}, "shares_of_the_lowest_empty_state_percent": {"Pb 6p": 60, "O 2p": 12, "Se 4p": 8, "the rest": 20}}, "ground_state": {"method": "r²SCAN", "program": "our DFT code", "energy_above_hull_meV_per_atom": 61, "magnetic_order": "none"}, "run_times": {"this_property": ["Our DFT code, r²SCAN single point with density of states (10 atoms, 6×6×6 k-mesh, 12×12×12 k-mesh for the density of states): 32 s on 16 vCPUs (Intel Xeon)."]}}